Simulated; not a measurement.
{"formula": "AuAsOS", "space_group": "P2_1", "property": "point defect", "of": {"defect": "O vacancy", "site": ["O", "2a", 0.0804, -0.077, 0.466]}, "method": {"name": "HSE06 supercell at one k-point, with the atoms held where r²SCAN left them after a search in PBEsol, and corrected for its size", "program": "VASP 6.6.1, with our DFT code for the band gap and the permittivities, and pydefect 0.10.1 for the correction", "known_error": "Seven anion vacancies' levels were 0.5 eV from measured ones on average."}, "notes": ["The remaining notes are on the crystal's structure and ground state.", "In our tests on compounds of Rh, Ir, Pd, Pt or Au with oxygen or a halogen, the gap in r²SCAN was typically 30 to 50% narrower than HSE06's, which may itself be too wide.", "With spin–orbit coupling a gap in r²SCAN is usually too narrow, so it needn't be nearer the real one than the gap without."], "caution": "Some of these results are doubtful; see the notes after them.", "structure": {"cell": {"a": 6.607, "b": 4.559, "c": 12.325, "beta": 98.16}, "sites": [["Au", "2a", 0.0544, 0, 0.1866], ["Au", "2a", 0.3406, 0.2102, -0.0003], ["As", "2a", 0.0335, 0.7502, 0.5926], ["As", "2a", 0.452, 0.3899, 0.7046], ["O", "2a", 0.0804, -0.077, 0.466], ["O", "2a", 0.2971, 0.6286, 0.6151], ["S", "2a", 0.2229, 0.2003, 0.8141], ["S", "2a", 0.3598, 0.2465, 0.1874]], "relaxed_in": "r²SCAN", "starting_structure": "a calculated one from the Open Quantum Materials Database"}, "values": {"host_band_gap_eV": 2.87, "stable_charges": [2, 1, 0], "further_charges_may_be_stable": true, "transition_levels": [{"charges": "+2/+1", "above_valence_band_eV": 0.3, "below_conduction_band_eV": 2.57}, {"charges": "+1/0", "above_valence_band_eV": 0.56, "below_conduction_band_eV": 2.31}]}, "ground_state": {"method": "r²SCAN", "program": "our DFT code", "energy_above_hull_meV_per_atom": 65, "magnetic_order": "none"}, "notes_on_the_results": {"notes": ["Charges from +2 to 0 were calculated, in a supercell of 64 atoms whose images lie 11.3 Å apart. There, at one mean-value k-point, away from Γ, VASP relaxed eight defect structures with PBEsol, and then, with r²SCAN, the best at each charge that the defect held. A relaxation stops, often at its first step in the second functional, once it is predicted to gain under 4 meV more in the first or 8 meV in the second, and that gain is counted. One that runs out of steps may have up to 50 meV left. The size correction (after Kumagai and Oba) uses a static permittivity of 6.1 to 8.6 by axis. Of two sites it is on the one that is lowest at a charge of +2, by 0.20 eV in PBEsol. Its other charges were started only there, and on another site its levels may differ.", "VASP then ran HSE06 on three of the defect's structures and on the perfect cell, with the atoms held. Those are the states that were stable in r²SCAN or might become so, and the hybrid hasn't tested any other charge. The valence-band top is the perfect cell's highest level, moved by r²SCAN's step from its k-point to the true top, and the gap of 2.9 eV is HSE06's by our DFT code. These values leave out spin–orbit coupling, which narrows the ground state's gap by 0.14 eV.", "As the Fermi level rises through the gap, the defect's charge goes from +2 to +1, then 0. (+2/+1) lies 0.30 eV above the valence-band top and 2.57 eV below the conduction-band bottom. (+1/0) lies 0.56 eV above the valence-band top and 2.31 eV below the conduction-band bottom. No negative state was found to be stable in the gap.", "Counting from the valence-band top, the study from r²SCAN's energies, in the same gap, has (+2/+1) at 0.30 eV; (+1/0) at 0.64 eV.", "At a charge of +2, its 2 nearest As (at first 1.78 to 1.81 Å away) move about 0.55 Å outwards. At a charge of +1, with one unpaired electron and 52% of the atoms' spin on two As and one Au, its 2 nearest As (at first 1.78 to 1.81 Å away) move by up to 0.3 Å outwards and 0.6 Å inwards. At a charge of 0, its 2 nearest As (at first 1.78 to 1.81 Å away) move by up to 0.1 Å outwards and 0.6 Å inwards.", "No run was made at a negative charge, since the search stops where PBEsol shows no level of the defect's own for more electrons, so such a state isn't ruled out. That near the valence-band top, and at so high a charge, (+2/+1) may not lie in the gap at all, given the error of the correction for the cell's size.", "HSE06 often makes so wide a gap too narrow, by a few tenths of an eV or, in the widest, by over 2 eV, so levels may lie further from one edge or both than is given, and one just inside the true gap may be missed.", "The remaining notes are on the crystal's structure and ground state.", "The crystal's relaxation moved far from the starting structure."]}, "run_times": {"this_property": ["Our DFT code, r²SCAN single point (16 atoms, 32 k-points): 29 s on 4 vCPUs (Intel Xeon).", "Our DFT code, HSE06 single point with band energies (16 atoms, 32 k-points, bands at 6 k-points): 2.5 min on 16 vCPUs (AMD EPYC).", "Our DFT code, r²SCAN single point with band energies (16 atoms, 70 k-points, bands at 4 k-points): 69 s on 4 vCPUs (Intel Xeon).", "Our DFT code, r²SCAN DFPT Γ-point phonons, permittivity and Born charges with their ground state (16 atoms, 40 k-points, further k-points of its own for the field's response): 53 s on 16 vCPUs (AMD EPYC).", "pydefect, finite-size charge corrections, 9 runs: 2 to 3 s each on 4 vCPUs, summing to 21 s.", "Its runs, timed or not, include those on the perfect crystal, and the semilocal search for the defect's structures."]}}